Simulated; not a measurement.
{"formula": "NbRhPt3", "space_group": "Cmcm", "property": "plasma frequency and Fermi velocity", "method": {"name": "r²SCAN", "program": "The DFT code and BoltzTraP2 26.3.1", "known_error": "In our tests on 28 metals, its plasma frequencies missed the measured ones by 13% in the median and were mostly too high, most of all in the magnets Fe and FeSn, at 1.7 and 2.6 times the measured."}, "notes": ["BoltzTraP2 interpolated the bands from 4416 irreducible k-points. The sums over the Fermi surface are at 300 K, without spin–orbit coupling. The plasma frequency is Drude's, unscreened. All electrons are taken to have one mean free path λ, which isn't calculated. Correlations that make electrons heavier are left out."], "structure": {"cell": {"a": 3.921, "b": 20.024, "c": 3.89}, "sites": [["Nb", "4c", 0, 0.1512, 0.25], ["Rh", "4c", 0, 0.3533, 0.25], ["Pt", "4c", 0, 0.551, 0.25], ["Pt", "4c", 0, 0.7498, 0.25], ["Pt", "4c", 0, 0.9452, 0.25]], "relaxed_in": "r²SCAN", "starting_structure": "a calculated one from the Open Quantum Materials Database"}, "values": {"plasma_frequency_eV": 3.4, "rms_fermi_velocity_1e5_m_per_s": 2.76, "resistivity_times_mean_free_path_1e-16_ohm_m2": 13.5, "lowest_plasma_frequency_eV": 2.94, "highest_plasma_frequency_eV": 3.63, "resistivity_times_mean_free_path_along_best_axis_1e-16_ohm_m2": 11.9, "resistivity_times_mean_free_path_along_worst_axis_1e-16_ohm_m2": 18.0}, "ground_state": {"method": "r²SCAN", "program": "dft", "energy_above_hull_meV_per_atom": 5, "magnetic_order": "none"}, "notes_on_the_results": {"notes": ["The plasma frequency is 3.63 eV along a, 3.59 along c and 2.94 along b, with a root mean square of 3.40. On their own k-mesh, these sums have 0.89 states per eV and atom at the Fermi level.", "The resistivity times λ is 11.9 × 10⁻¹⁶ Ω m² along c, 12.1 along a and 18.0 along b, with a harmonic mean of 13.5."]}, "run_times": {"this_property": ["r²SCAN single point with band energies (10 atoms, 280 k-points, bands at 96 k-points): 28 s on 4 vCPUs (AMD EPYC).", "r²SCAN single point with band energies, 13 runs (10 atoms, 280 k-points): from 14 s (bands at 258 k-points) to 24 s (bands at 883 k-points) on 16 vCPUs (AMD EPYC), summing to 4.4 min.", "BoltzTraP2, band interpolation and Boltzmann transport, 4 runs (10 atoms, 10 bands): from 4 s (96 irreducible k-points) to 17 s (1,629 irreducible k-points) on 4 vCPUs (AMD EPYC), summing to 30 s.", "BoltzTraP2, band interpolation and Boltzmann transport (10 atoms, 10 bands, 4,416 irreducible k-points): 65 s on 32 vCPUs (AMD EPYC).", "Together these used 1.8 vCPU-hours."]}}